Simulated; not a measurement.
{"material": "amorphous Si oxynitride with 25% N", "nominal_atomic_percent": {"N": 16.0, "O": 48.0, "Si": 36.0}, "how_its_cells_were_made": "The learned potential PET-MAD-S 1.6 cooled 6 melts of about 100 atoms (starting temperature 4000 to 4400 K) at 89 to 96 K/ps, with its pressure corrected to DFT's, to 45% of their starting temperature, and then to 300 K in a few ps. VASP, in r²SCAN+rVV10 without spin, then relaxed each glass's atoms and volume at 0 K. Springs kept the hot anions from pairing. So fast a quench leaves more disorder than a real glass has, and the composition may really crystallise or unmix.", "cell": "Number 3 of 6. One cell's values scatter about the glass's.", "atoms_in_the_cell": {"N": 16, "O": 48, "Si": 36}, "structure": {"method": "A learned potential's quench, last relaxed in r²SCAN+rVV10 by our DFT code.", "cubic_cell_side_angstrom": 11.015, "positions_angstrom": {"N": [[2.21, 5.33, 7.53], [0.97, 7.56, 8.58], [2.38, 2.11, 1.99], [8.96, 4.78, 0.01], [1.35, 7.18, 3.38], [0.63, 0.28, 3.53], [2.31, 5.05, 1.92], [3.04, 5.15, 4.69], [9.79, 6.5, 4.69], [5.06, 5.56, 6.96], [0.48, 3.96, 0.64], [2.84, 9.52, 4.51], [3.72, 7.34, 2.57], [1.76, 9.1, 1.68], [0.12, 6.74, 0.86], [6.56, 7.78, 8.38]], "O": [[7.78, 9.92, 6.89], [4.92, 9.73, 8.89], [4.74, 3.35, 8.57], [10.32, 5.77, 7.29], [9.57, 10.04, 5.0], [2.42, 9.19, 10.05], [6.27, 7.87, 2.07], [7.76, 6.04, 6.76], [0.73, 3.12, 3.36], [6.28, 3.2, 6.31], [8.13, 2.37, 7.82], [9.35, 8.13, 7.53], [9.92, 0.72, 6.94], [3.72, 3.31, 6.31], [10.65, 3.28, 7.9], [2.15, 5.77, 10.25], [3.4, 2.79, 10.65], [9.59, 6.91, 9.64], [9.04, 10.99, 2.74], [9.76, 1.23, 9.43], [3.74, 7.28, 8.72], [8.57, 7.25, 1.08], [5.05, 7.7, 10.81], [1.98, 2.89, 8.51], [6.54, 5.59, 0.73], [1.17, 3.54, 5.93], [8.84, 4.36, 5.15], [3.18, 7.47, 6.14], [5.94, 0.86, 9.91], [6.86, 5.16, 9.11], [5.03, 1.61, 1.24], [7.6, 5.86, 3.17], [8.47, 9.76, 9.36], [5.92, 0.8, 7.36], [2.7, 2.0, 4.52], [0.67, 8.27, 5.73], [9.86, 10.67, 0.37], [6.82, 3.12, 10.89], [2.16, 9.62, 7.34], [9.68, 4.5, 2.54], [7.46, 0.75, 0.91], [10.52, 8.69, 3.13], [9.54, 2.21, 1.25], [3.65, 0.97, 8.65], [7.77, 1.07, 5.54], [0.12, 10.04, 9.11], [4.2, 9.52, 1.24], [2.83, 0.34, 0.2]], "Si": [[5.02, 3.85, 7.06], [1.54, 1.61, 3.43], [2.69, 8.65, 3.16], [9.79, 10.66, 9.77], [3.43, 2.52, 9.06], [9.69, 1.97, 7.99], [9.0, 0.69, 1.31], [9.18, 5.66, 6.12], [5.05, 8.15, 9.23], [2.31, 6.48, 8.79], [7.01, 1.84, 6.75], [2.76, 9.8, 0.49], [10.38, 7.11, 8.25], [1.5, 3.53, 1.98], [7.24, 6.62, 1.79], [1.31, 5.47, 0.57], [4.82, 8.01, 1.39], [5.11, 0.3, 8.66], [3.46, 1.7, 0.82], [7.97, 8.85, 8.08], [9.57, 6.41, 0.14], [10.29, 10.46, 3.6], [2.75, 6.04, 3.21], [8.98, 5.24, 3.76], [2.28, 8.83, 5.89], [7.26, 4.64, 10.61], [8.78, 10.92, 6.08], [9.86, 3.77, 1.07], [6.52, 6.14, 7.8], [1.16, 3.84, 7.51], [1.44, 9.2, 8.74], [2.61, 3.47, 5.16], [0.02, 7.59, 4.45], [3.41, 5.89, 6.31], [6.3, 1.63, 0.24], [0.57, 7.96, 1.97]]}}, "density": {"method": "The volume that VASP's r²SCAN+rVV10 gave after the learned potential's quench.", "known_error": "It was 4% from the measured density (root mean square) in 45 oxide glasses and dense films.", "g_per_cm3": 2.49}, "thermal_conductivity": {"method": "Calculated by the harmonic theory of Allen and Feldman, in r²SCAN+rVV10 without spin, by our plane-wave PAW DFT code. That relaxed the cell's atoms again at its volume, to 0.003 eV/Å, and found its force constants by perturbation theory, at 500 eV and Γ. They were interpolated to 4×4×4 wavevectors, with the long-ranged forces of the Born charges. A mode's diffusivity sums its couplings to the others by the heat flux, and we gave that sum's delta function a Gaussian's standard deviation of 1.6 meV, which is four spacings of the lower half of the modes. The modes have Bose–Einstein statistics, and the structure is frozen at every temperature. Anharmonicity, the long free paths of sound waves, any electrons' heat and a film's interfaces are left out.", "known_error": "It usually reads low, and it failed its check on films. For about 55 bulk oxide glasses at room temperature, it gave a median 0.8 of the measured value, and 0.65 to 1.1 for eight in ten. About a quarter of those were measured as diffusivities, which we multiplied by our own heat capacities. For 19 oxide and nitride films the median was 0.8 too, but that range was 0.5 to 1.6, and it predicted the changes between one laboratory's films no better than assuming none. In–Zn and In–Ga–Zn oxides read 0.45 to 0.75, and no oxide of Hf or Zr could be checked. Other temperatures are nearly unchecked, and the cold values can be much lower still, as Si₃N₄'s was at 100 K.", "at_300_k_w_per_m_k": 0.979, "along_x_y_and_z_at_300_k_w_per_m_k": [0.954, 0.91, 1.07], "by_temperature_w_per_m_k": {"100 K": 0.423, "150 K": 0.631, "200 K": 0.783, "250 K": 0.894, "300 K": 0.979, "400 K": 1.1, "500 K": 1.17, "600 K": 1.22}}, "dielectric_response": {"method": "Perturbation theory in r²SCAN+rVV10 by our DFT code, on a shifted 2×2×2 mesh, with the ions' part from the harmonic modes at Γ. One soft mode can dominate that part in a cell.", "known_error": "These weren't themselves checked against measurements. In 356 oxide cells both constants were a median 2% above those of a method in VASP, whose static constant erred by about 25% against measured oxides. That one was 1.6 to 1.8 times too high for five of nine films with much La or Zr, and only 0.4 to 0.6 of the four highest measured constants, those of Nb₂O₅, SrTa₂O₆, LaLuO₃ and a bismuth borate.", "electronic_dielectric_constant": 2.59, "static_dielectric_constant": 5.01, "mean_born_charges_e": {"N": -2.03, "O": -1.72, "Si": 3.2}}, "run_times": ["r²SCAN+rVV10 relaxation, perturbation theory with a field and Allen–Feldman sums in our DFT code (100 atoms): 370 s on 16 vCPUs (AMD EPYC)."]}